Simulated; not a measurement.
{"formula": "FePd4CuGa2", "space_group": "P4/mmm", "property": "orbital make-up of the electronic states", "method": {"name": "r²SCAN, with Löwdin's projections of the states", "program": "our DFT code", "known_error": "In our tests on 61 crystals, our DFT code and VASP agreed within 0.05 eV on a centre and 1 point on a share nine times in ten, but another choice of orbitals often changes a share by 10 to 60% of itself, and typically moves a centre by 0.1 eV, or by 0.3 for an early metal's d and 0.7 for a metal's p."}, "notes": ["Our DFT code projects the states on free atoms' orbitals, made orthogonal by Löwdin's method, and our own script averages over energy, so counts and shares are approximate.", "A shell's centre is the mean energy of the middle 80% of its filled states, over all its element's atoms, and its marks are the means around their 10% and 90% points. Its count includes its share of the bonds, so a formally empty shell has one too.", "Energies are from the Fermi level, and states are counted down to −12 eV, or −17 for Ga 4s and Ga 4p. A shell may have gaps between its marks, so its centre is a mean and needn't be a level. Weight in a distant band can pull a mark far out, and the centre too.", "Densities of states are of both spins, and are converged to about 5%, except beside narrow peaks and in dips. Those at the Fermi level are averaged over about 0.1 eV, so beside a steep edge they take in its tail.", "The rest of the states lies in shells that aren't named, such as most elements' outer s, or in no orbital, as between the atoms. Most metals' empty p shells aren't projected on, so their neighbours' counts and shares take in part of that weight.", "The remaining notes are on the crystal's structure and ground state.", "r²SCAN puts the magnetic metals Cr, Fe and Co too low in energy beside many of their compounds, so one that has been made can seem unstable, most of all where that element is among its competing phases.", "r²SCAN can give a metal moments that are too large, or that the real one lacks, and can choose the wrong order."], "caution": "The crystal's structure or ground state is in some doubt; see the notes after the results.", "values": {"filled_shells": {"Fe 3d": {"electrons_per_atom": 6.5, "centre_eV": -3.41, "lower_mark_eV": -5.3, "upper_mark_eV": -0.7}, "Pd 4d": {"electrons_per_atom": 9.3, "centre_eV": -3.59, "lower_mark_eV": -5.4, "upper_mark_eV": -1.7}, "Cu 3d": {"electrons_per_atom": 9.8, "centre_eV": -2.53, "lower_mark_eV": -4.2, "upper_mark_eV": -1.5}, "Ga 4s": {"electrons_per_atom": 1.2, "centre_eV": -7.33, "lower_mark_eV": -9.1, "upper_mark_eV": -2.2}, "Ga 4p": {"electrons_per_atom": 2.4, "centre_eV": -3.92, "lower_mark_eV": -6.4, "upper_mark_eV": -0.6}}, "states_at_the_fermi_level_per_eV_per_atom": 0.41, "mean_states_per_eV_per_atom_in_ranges_from_the_fermi_level": {"−1.5 to 0 eV": 0.49, "−0.3 to 0 eV": 0.49, "0 to 0.3 eV": 0.36, "0 to 1.5 eV": 0.48}, "shares_at_the_fermi_level_percent": {"Fe 3d": 33, "Pd 4d": 27, "Ga 4p": 23, "Cu 3d": 3, "Ga 4s": 3, "the rest": 11}, "states_at_the_fermi_level_per_eV_per_atom_of_its_element": {"Fe 3d": 1.1, "Pd 4d": 0.22, "Cu 3d": 0.11, "Ga 4s": 0.049, "Ga 4p": 0.38}}, "structure": {"cell": {"a": 4.433, "c": 5.668}, "sites": [["Fe", "1a", 0, 0, 0], ["Pd", "4i", 0, 0.5, 0.2485], ["Cu", "1d", 0.5, 0.5, 0.5], ["Ga", "1b", 0, 0, 0.5], ["Ga", "1c", 0.5, 0.5, 0]], "relaxed_in": "r²SCAN", "starting_structure": "a calculated one from the Open Quantum Materials Database"}, "ground_state": {"method": "r²SCAN", "program": "our DFT code", "energy_above_hull_meV_per_atom": 61, "magnetic_order": "antiferromagnetic", "kind_of_order_is_decided_in_this_method": false}, "notes_on_the_results": {"notes": ["Within 1.5 eV of the Fermi level the density of states, per eV and atom and averaged over about 0.1 eV, is highest (0.97) at −1.45 eV. Within 1.5 eV of the Fermi level it is lowest (0.29) at −1.20 eV.", "The remaining notes are on the crystal's structure and ground state.", "The magnetic order is undecided, since the lowest states are too close to rank with confidence."]}, "run_times": {"this_property": ["Our DFT code, r²SCAN single point with density of states (16 atoms, 192 k-points, 1,350-point k-mesh for the density of states, spin-polarised): 42 s on 16 vCPUs (AMD EPYC)."]}}